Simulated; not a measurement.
{"formula": "Mg3BiSb", "space_group": "P2_1/m", "property": "lattice thermal conductivity", "of": {"temperature_K": 600}, "method": {"name": "the phonons' Boltzmann equation with three-phonon, four-phonon and isotope scattering, and wave-like tunnelling between branches, on forces from r²SCAN+rVV10", "program": "The DFT code, phono3py 4.13 and FourPhonon 1.3, with our own scripts for the force constants", "known_error": "In our tests near 300 K, some in PBEsol, crystals that were too anharmonic for this method or had imaginary modes came out at 0.3 to 4 times the measured value."}, "notes": ["The crystal is taken as perfectly ordered, and any mixing of its elements on one kind of site, as in a solid solution, would usually lower the conductivity, and greatly if their masses differ widely.", "Wavevectors q are in the reciprocal axes of the conventional cell.", "The vibrations are calculated without spin–orbit coupling, which can shift them with such heavy atoms.", "The remaining notes are on the crystal's structure and ground state.", "The ground state's two gaps alone don't show whether spin–orbit coupling has inverted the bands.", "Without spin–orbit coupling, the gap in r²SCAN+rVV10 of a compound of Pb, Bi or Po can be far wider than the real one, as it is in PbTe and Bi₂Te₃.", "With spin–orbit coupling a gap in r²SCAN+rVV10 is usually too narrow, unless the bands are inverted, so it needn't be nearer the real one than the gap without."], "caution": "Some of these results are doubtful; see the notes after them.", "structure": {"cell": {"a": 6.697, "b": 4.703, "c": 9.399, "beta": 92.25}, "sites": [["Mg", "2e", 0.0009, 0.25, 0.1502], ["Mg", "2e", 0.4782, 0.25, 0.622], ["Mg", "2e", 0.5141, 0.25, 0.139], ["Bi", "2e", 0.77, 0.25, 0.3965], ["Sb", "2e", 0.7499, 0.25, 0.8874]], "relaxed_in": "r²SCAN+rVV10", "starting_structure": "a calculated one from the Alexandria database"}, "values": {"conductivity_W_per_m_K": null}, "ground_state": {"method": "r²SCAN+rVV10", "program": "dft", "energy_above_hull_meV_per_atom": 31, "magnetic_order": "none"}, "notes_on_the_results": {"notes": ["The conductivity isn't settled, since in displacements as large as thermal motion's at 600 K the cubic forces are 30.6% of the harmonic ones, and we trust force constants of the lattice at rest only up to 30%. Its phonons' widths are on average 5.7% of their frequencies. The fitted force constants give no imaginary phonon.", "The solution itself came to 1.15 W/(m K), as a mean over directions. That and the figures below may be far off, and count as no values. In our tests, crystals that were too anharmonic mostly came out at 0.4 to 0.9 times their measured conductivities, but CuI at 4 times. The force constants were fitted to the forces in 142 randomly displaced supercells, with Born charges found by perturbation theory with r²SCAN.", "By direction, the solution came to 0.83 W/(m K) along a, 1.62 along b and 1.01 along c, and its principal values are 0.71, 1.12 and 1.62. The lowest lies 31° from the normal to b and c.", "The heat capacity is 1.38 MJ/(m³ K). In displacements as large as classical thermal motion's, the cubic forces are 31% of the harmonic ones. The strongest bonds set that figure, which says little of a loosely held atom. Over all the modes, most of which carry little heat, the phonons' widths are on average 5.7% of their frequencies. Four-phonon collisions make 17% of the scattering of those that carry the heat.", "Half of the heat is carried by phonons below 25 cm⁻¹, and nine tenths below 81, in a spectrum that reaches 303 and whose widest gap runs from 121 to 144. Half is carried by free paths of over 30 nm, in modes that hold 0.50% of the heat capacity. Half is carried by phonons that are faster than 1.7 km/s, and half by those that live longer than 16 ps. These medians follow whichever modes still carry the heat, so more scattering can raise them. Those figures are of the mean over directions. In the worst one, half of the heat is carried by modes that hold 0.19% of the heat capacity, and the carriers' velocities have a median component that way of 1.1 km/s, and their lifetimes a median of 20 ps. In the best, those are 0.81%, 1.4 km/s and 8.8 ps.", "By frequency, in steps of 20 cm⁻¹ from zero, the shares of the heat are 38, 31, 12, 9, 3, 2, 0, 0 and 1%, with 4% above 180. By branch, counted from the lowest at each wavevector, the first 6 carry 19, 27, 26, 5, 3 and 2%, and the other 24 together 18%.", "These are the 8 modes with the largest shares of the heat on this mesh of 945 wavevectors, each with its number of equivalent wavevectors, its frequency, speed and lifetime, and their joint share: branch 3 at q = (0, 0, 1/7), ×2, 17 cm⁻¹, 3.5 km/s, 56 ps, 3.7%; branch 3 at q = (0, 1/15, 0), ×2, 18 cm⁻¹, 3.7 km/s, 45 ps, 3.0%; branch 2 at q = (0, 1/15, 1/7), ×4, 16 cm⁻¹, 2.1 km/s, 72 ps, 2.9%; branch 2 at q = (1/9, 1/15, 0), ×4, 15 cm⁻¹, 2.0 km/s, 62 ps, 2.4%; branch 1 at q = (0, 1/15, 0), ×2, 9 cm⁻¹, 1.9 km/s, 140 ps, 2.4%; branch 3 at q = (0, 1/15, 1/7), ×4, 24 cm⁻¹, 3.3 km/s, 23 ps, 2.3%; branch 1 at q = (0, 0, 1/7), ×2, 10 cm⁻¹, 1.9 km/s, 120 ps, 2.2%; branch 3 at q = (1/9, 0, 0), ×2, 18 cm⁻¹, 3.2 km/s, 32 ps, 2.0%. The modes nearest Γ also stand for the longer waves that the mesh misses, so their shares, and those of the lowest frequencies, depend on the mesh. The four-phonon rates are sampled at random, so the lifetime and share of a mode that is scattered mostly that way can be far off.", "It would be 19% higher without four-phonon scattering, the same with one isotope of each element, and the same by relaxation times, which treat every collision as resisting the flow. Tunnelling between modes gives 14% of it, or 0.16 W/(m K), which is left out of the shares of the heat above. Our own correction for the longest sound waves, which phono3py's mesh samples poorly, gives 13% of the conductivity. In grains of 100 nm, whose walls scatter every phonon, it is 0.84 W/(m K), or 73% as much. That includes 0.16 W/(m K) of tunnelling, which was calculated again with the walls' scattering added to the modes' widths. Of the heat in those grains, tunnelling aside, half is carried below 35 cm⁻¹ and nine tenths below 108, and the lowest three branches carry 59%. With tunnelling, the conductivity within such a grain is 0.57 W/(m K) along a, 1.25 along b and 0.69 along c. Tunnelling isn't calculated again for the mean values without four-phonon scattering and with one isotope of each element, but is held at 0.16 W/(m K).", "By the fitted force constants, the lowest optical mode at Γ is 40 cm⁻¹, moving the atoms mostly along b, with 94% of its kinetic energy on Bi; and the lowest mode of the waves that double the cell, at q = (0, 0, 1/2), is 26 cm⁻¹, with 55% of its kinetic energy on Bi, 29% on Sb and 16% on Mg. Under 40 cm⁻¹ the fit can be off by tens of cm⁻¹, and can hide a weak instability. A mode can be low because its atoms are heavy, so these shares needn't show which atom is held most loosely.", "At 600 K its phonons are strongly damped. Heat then also shifts their frequencies, which is left out, and can change the value by a third or more.", "A separate calculation of its harmonic spectrum, by frozen waves, found no imaginary mode at its own wavevectors.", "The remaining notes are on the crystal's structure and ground state.", "Another structure of this formula, one from the Materials Project in space group P3m1, lies 26 meV per atom below the crystal."]}, "run_times": {"this_property": ["Drawing of randomly displaced supercells: 2 s on 4 vCPUs (AMD EPYC).", "r²SCAN+rVV10 single point, 146 runs: from 5 s (40 atoms, 4 k-points) to 42 s (50 atoms, 8 k-points) on 16 vCPUs, summing to 37 min.", "r²SCAN DFPT permittivity and Born charges with their ground state (10 atoms, 140 k-points, further k-points of its own for the field's response): 2.0 min on 16 vCPUs (Intel Xeon).", "phono3py and FourPhonon, phonon Boltzmann transport with three-phonon scattering and randomly sampled four-phonon processes, after a fit of force constants to given forces (10 atoms, 945 three-phonon q-points): 4.2 min on 16 vCPUs (Intel Xeon).", "Together these used 12 vCPU-hours."]}}